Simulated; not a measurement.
{"formula": "Zr5Pb3Sn", "space_group": "P6_3/mcm", "property": "Bader charges", "method": {"name": "r²SCAN, with Bader's analysis of the density", "program": "our DFT code", "known_error": "In our tests on over 100 crystals, our DFT code's and VASP's mean charges of an element differed by 0.01 e in the median, and by about 0.3 e at most, in perchlorates, where our DFT code's match a calculation with all the electrons."}, "notes": ["Sites are numbered by element in the order of the structure's list, and are given only where an element's atoms differ by 0.05 e or more.", "A Bader charge is not an oxidation state: in a salt it's usually smaller, and in an alloy it also counts how the atoms share the space.", "Our own script averages the atoms' charges, and gives any maximum of the density on a bond between two like atoms of a non-metal or metalloid to those atoms.", "Electrons between the atoms, as in an electride, count as an atom's unless the density has a maximum there.", "The values leave out spin–orbit coupling."], "values": {"mean_charges_e": {"Zr": 1.1, "Pb": -1.46, "Sn": -1.11}, "charges_of_unlike_sites_e": {"Zr1": 0.9, "Zr2": 1.23}, "mean_basin_volumes_Å3": {"Zr": 17.8, "Pb": 30.8, "Sn": 26.0}}, "structure": {"cell": {"a": 8.925, "c": 6.017}, "sites": [["Zr", "4d", "1/3", "2/3", 0], ["Zr", "6g", 0.2776, 0, 0.25], ["Pb", "6g", 0.6134, 0, 0.25], ["Sn", "2b", 0, 0, 0]], "relaxed_in": "r²SCAN", "starting_structure": "a calculated one from the Materials Project"}, "ground_state": {"method": "r²SCAN", "program": "our DFT code", "energy_above_hull_meV_per_atom": 0, "magnetic_order": "none"}, "run_times": {"this_property": ["Our DFT code, r²SCAN single point with Bader charges (18 atoms, 288 k-points): 17 s on 16 vCPUs (AMD EPYC)."]}}